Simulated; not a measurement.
{"formula": "EuBN2", "space_group": "R-3c", "property": "Mössbauer parameters", "of": {"nucleus": "151Eu"}, "method": {"name": "r²SCAN", "program": "dft", "known_error": "In our tests its isomer shifts missed 26 measured ones by 1.3 mm/s on average, of a range of 14."}, "notes": ["The parameters are for atoms at rest. Velocities are for the γ ray of 21.54 keV. The coupling is eQVzz, for the ground level's tabulated quadrupole moment Q of +903 mb (Stone, IAEA, INDC(NDS)-0833, 2021).", "The isomer shift is against EuF₃, from the density at the nucleus by a straight line that is fitted to the measured shifts of 26 sites. It spreads the shifts of Eu(II) about half as widely again as they are measured. For Eu(III) it has held only in oxides and a fluoride. Beside Cl and Br, r²SCAN left that ion partly divalent, and its shift 4 mm/s too low. We haven't compared this nucleus's calculated couplings with measured ones.", "Spin–orbit coupling is left out, which can move the gradients at and beside Eu. In our tests it moved some heavy elements' by next to nothing, and Bi's in Bi₂Se₃ by over half.", "The gradients are those of the magnetic state, whose order, uneven filling of the orbitals or slight distortion can give a site a gradient or an asymmetry that the structure's symmetry forbids.", "In a metal, Eu that is really trivalent or of intermediate valence can come out too nearly divalent, with a shift that is several mm/s too low.", "The remaining notes are on the crystal's structure and ground state.", "r²SCAN can make the volume of a compound of divalent Eu 5% too small. It also binds trivalent Eu too weakly, by about 0.6 eV for each Eu atom beyond its usual error, in our test against measurement.", "r²SCAN can choose the wrong magnetic order in a metal."], "caution": "The crystal's structure or ground state is in some doubt; see the notes after the results.", "structure": {"cell": {"a": 11.944, "c": 6.933}, "sites": [["Eu", "18e", 0.4499, 0, 0.25], ["B", "18e", 0.1214, 0, 0.25], ["N", "18e", 0.2435, 0, 0.25], ["N", "18e", 0.8762, 0, 0.25]], "relaxed_in": "r²SCAN", "starting_structure": "a measured one from the Crystallography Open Database"}, "values": {"sites": {"Eu": {"isomer_shift_mm_per_s": -1.7, "quadrupole_coupling_mm_per_s": null}}}, "ground_state": {"method": "r²SCAN", "program": "dft", "energy_above_hull_meV_per_atom": 0, "magnetic_order": "ferromagnetic"}, "notes_on_the_results": {"notes": ["At Eu the calculation gives a quadrupole coupling eQVzz of +20.35 mm/s, from Vzz = +16.2 at 59° to its shortest bond (to N) and η = 0.05, with Vzz in 10²¹ V/m².", "No quadrupole coupling is given as a value, since the f shell isn't half full, and this calculation can't be relied on for which of its orbitals are filled.", "No hyperfine field is given, since in our tests at Eu and Gd its contact part was 3 to 8 times the whole measured field.", "The remaining notes are on the crystal's structure and ground state.", "Learned potentials relaxed some other structures of this formula and put them higher, and DFT didn't calculate them, so one may still be lower.", "Its Eu has a moment of about 6 μB, which marks it as trivalent, or nearly so. The real trivalent ion has no moment in its ground state, since its orbital moment, which is left out here, cancels its spin. r²SCAN also puts its one empty majority-spin 4f level at or just above the Fermi level, which closes any real gap or makes it far too narrow.", "r²SCAN puts europium's filled 4f states too high, which often closes a gap, and then makes its magnetic order unreliable. In that functional the crystal's electrons nearly fill whole bands, so the real one may well be a semiconductor."]}, "run_times": {"this_property": ["r²SCAN single point with electric field gradients, 2 runs (24 atoms, spin-polarised): 47 s (7×7×7 k-mesh) and 81 s (9×9×9 k-mesh) on 16 vCPUs (AMD EPYC)."]}}